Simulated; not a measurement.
{"formula": "CrPtB", "space_group": "Cmcm", "property": "optical response and colour of a metal", "method": {"name": "r²SCAN", "program": "dft", "known_error": "In our tests on 21 metals, its reflectance near 633 nm missed the measured one by 4 percentage points in the median, but by 19 to 28 in copper, TiN and AuAl₂, and in an earlier test by 38 in VN."}, "notes": ["The spectrum is that of independent particles, without local fields or spin–orbit coupling. The free electrons' damping isn't calculated, but taken as 0.1 eV. The transitions between bands are smeared by 0.1 eV, and their lifetimes, which would smooth peaks and dips, are left out.", "A reflectance is a flat surface's at normal incidence, and the colour is that of its mirror reflection in daylight. They and ε are means over polarisations. The film is free-standing and has that mean ε, and the sunlight is AM1.5G. The sphere is far smaller than the wavelength, and a value for a range is a mean over photon energy.", "These are the figures of the magnetic order that is given, and can change much with that order. The plasma energy and colour can be far off if the moments are false.", "The lowest plasmon is taken as the first energy at which ε₁ rises through zero with an ε₂ under 2, or under 5 if that zero is sharp. The strongest peak of energy loss can lie far higher. Over 8 eV ε₁ often grazes zero, so the plasmon can be many eV wide, and another zero could have counted. Its energy hasn't been tested against measurement.", "The remaining notes are on the crystal's structure and ground state.", "r²SCAN puts the magnetic metals Cr, Fe and Co too low in energy beside many of their compounds, so one that has been made can seem unstable, most of all where that element is among its competing phases.", "r²SCAN can give a metal moments that are too large, or that the real one lacks, and can choose the wrong order."], "values": {"unscreened_plasma_energy_of_free_electrons_eV": 3.08, "least_unscreened_plasma_energy_over_polarisations_eV": 1.64, "polarisation_of_plasmon_and_onset": "along c", "lowest_plasmon_eV": 17.24, "interband_onset_eV": null, "reflectance_percent": {"450 nm": 53, "550 nm": 60, "633 nm": 64, "650 nm": 65}, "permittivity_at_633_nm": {"ε1": -6.9, "ε2": 26}, "interband_ε2": {"0.5 eV": 92, "0.75 eV": 66, "1 eV": 65, "1.25 eV": 50, "1.5 eV": 39, "2 eV": 25, "3 eV": 17, "5 eV": 8.2}, "plasmonic_quality_−ε1/ε2_at_633_nm": 0.27, "colour_CIELAB": {"L*": 82, "a*": 2, "b*": 6, "C*": 6}, "sunlight_absorbed_by_an_opaque_piece_percent": 35, "daylight_through_a_10_nm_film_percent": 20, "width_of_hyperbolic_range_eV": 0.0, "absorption_of_a_small_sphere_in_water_um2_per_um3": {"400 to 700 nm": 14, "700 to 1350 nm": 3.1}, "mean_interband_ε2_from_800_to_2500_nm": 60}, "structure": {"cell": {"a": 3.346, "b": 13.866, "c": 2.923}, "sites": [["Cr", "4c", 0, 0.0778, 0.25], ["Pt", "4c", 0, 0.3115, 0.25], ["B", "4c", 0, 0.4662, 0.25]], "relaxed_in": "r²SCAN", "starting_structure": "a calculated one from the Alexandria database"}, "ground_state": {"method": "r²SCAN", "program": "dft", "energy_above_hull_meV_per_atom": 44, "magnetic_order": "antiferromagnetic"}, "notes_on_the_results": {"notes": ["The free electrons' plasma energy is 3.08 eV (2.3 along a, 1.6 along b and 4.6 along c). The plasmon is given for light polarised along c, where the crystal conducts best. That polarisation's ε₁ first rises through zero at 7.37 eV, but with an ε₂ of 3.8 that is too damped to count as a plasmon. With such a loss a zero counts only if its width is under a fifth of its energy, and this one's width is 4.65 eV. The lowest zero that is sharp, or has little loss, is the plasmon at 17.24 eV.", "For light polarised along c, the ε₂ of the transitions between bands is already over 1 at 0.3 eV, the lowest energy that is looked at, so no onset is given. A clear window, in which it stays under 1 just above the plasmon, is looked for only where the plasmon lies under 5 eV.", "The absorption of a small sphere of it in water has no strong, clear peak between 0.5 and 5 eV, but rises to 63 μm² per μm³ by 5 eV. The sphere's plasmon needs ε₁ near −3.5 and a small ε₂.", "From 0.3 eV, the lowest energy that is looked at, to 1.87 eV, ε₁ is negative for one polarisation and positive for another, and that is the widest of several such stretches. But to count as hyperbolic it has to be larger in size than ε₂ in both, and no such range is 0.05 eV wide. Within that stretch it comes nearest at 0.98 eV, where ε is 13 + 87i along a, 43 + 56i along b and −42 + 56i along c."]}, "run_times": {"this_property": ["r²SCAN single point with independent-particle optics (6 atoms, 1,404 k-points, 702-point k-mesh for the optics, 79 bands, k·p interpolation between the k-points, spin-polarised): 2.4 min on 4 vCPUs (AMD EPYC)."]}}